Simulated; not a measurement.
{"formula": "Ag5Au6Ga", "space_group": "Immm", "property": "Bader charges", "method": {"name": "r²SCAN, with Bader's analysis of the density", "program": "our DFT code", "known_error": "In our tests on over 100 crystals, our DFT code's and VASP's mean charges of an element differed by 0.01 e in the median, and by about 0.3 e at most, in perchlorates, where our DFT code's match a calculation with all the electrons."}, "notes": ["A Bader charge is not an oxidation state: in a salt it's usually smaller, and in an alloy it also counts how the atoms share the space.", "Our own script averages the atoms' charges, and gives any maximum of the density on a bond between two like atoms of a non-metal or metalloid to those atoms.", "Electrons between the atoms, as in an electride, count as an atom's unless the density has a maximum there.", "The values leave out spin–orbit coupling."], "values": {"mean_charges_e": {"Ag": 0.21, "Au": -0.29, "Ga": 0.7}, "mean_basin_volumes_Å3": {"Ag": 15.7, "Au": 19.3, "Ga": 12.8}}, "structure": {"cell": {"a": 4.21, "b": 7.866, "c": 12.511}, "sites": [["Ag", "2a", 0, 0, 0], ["Ag", "4i", 0, 0, 0.3196], ["Ag", "4j", 0.5, 0, 0.1588], ["Au", "4h", 0, 0.2285, 0.5], ["Au", "8l", 0, 0.2596, 0.1624], ["Ga", "2d", 0.5, 0, 0.5]], "relaxed_in": "r²SCAN", "starting_structure": "a calculated one from the Alexandria database"}, "ground_state": {"method": "r²SCAN", "program": "our DFT code", "energy_above_hull_meV_per_atom": 24, "magnetic_order": "none"}, "run_times": {"this_property": ["Our DFT code, r²SCAN single point with Bader charges (12 atoms, 480 k-points): 90 s on 16 vCPUs (Intel Xeon)."]}}